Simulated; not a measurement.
{"formula": "CuInHfTe3", "space_group": "Cmcm", "property": "refractive index and optical absorption", "method": {"name": "r²SCAN with spin–orbit coupling, by independent particles, with the shift that would give HSE06's gap without the coupling, and without excitons, local fields or phonons", "program": "dft"}, "notes": ["Optical spectrum by independent particles, in the DFT code with r²SCAN and spin–orbit coupling, on the structure that r²SCAN+rVV10 relaxed, without excitons, local fields or phonons. Each transition is smeared by 0.1 eV, which limits how well an onset is placed.", "The remaining notes are on the crystal's structure and ground state.", "r²SCAN+rVV10 puts Cu's and Ag's filled d levels too high, so such a compound's gap is typically 0.6 to 1.1 eV too narrow, and can close.", "With spin–orbit coupling a gap in r²SCAN+rVV10 is usually too narrow, so it needn't be nearer the real one than the gap without."], "caution": "Some of these results are doubtful; see the notes after them.", "structure": {"cell": {"a": 4.05, "b": 14.933, "c": 10.677}, "sites": [["Cu", "4c", 0, 0.466, 0.25], ["In", "4c", 0, 0.7536, 0.25], ["Hf", "4a", 0, 0, 0], ["Te", "4c", 0, 0.0749, 0.25], ["Te", "8f", 0, 0.3656, 0.0531]], "relaxed_in": "r²SCAN+rVV10", "starting_structure": "a calculated one from the Open Quantum Materials Database"}, "values": {"refractive_index_at_589_nm": null, "onset_of_direct_absorption_at_1_per_μm_eV": null}, "ground_state": {"method": "r²SCAN+rVV10", "program": "dft", "energy_above_hull_meV_per_atom": 70, "magnetic_order": "none"}, "notes_on_the_results": {"notes": ["Since the unshifted direct gap with the coupling is so narrow, none of the figures in these notes is given as a value.", "Every transition is moved up by 0.27 eV, which without the coupling would make the least direct gap 0.45 eV, as in HSE06. The coupling narrows r²SCAN's least direct gap by 0.15 eV, to 0.04 eV, which the shift makes 0.30 eV. It narrows r²SCAN's band gap by 0.15 eV, and the same change turns the 0.43 eV in HSE06 into 0.28 eV.", "Averaged over polarisations, absorption reaches 1 per μm (10⁴ cm⁻¹) at 0.30 eV, which is 0.02 eV above the band gap of 0.28 eV, and 10 per μm at 1.18 eV. At 589 nm (2.10 eV) it is 37 per μm.", "Some polarisation reaches 1 per μm at 0.30 eV, and at 0.53 eV all of them do, a spread of 0.22 eV. By axis, it is first reached at 0.30 eV along a, 0.53 eV along b and 0.30 eV along c.", "Up to 7 eV, the mean ε₂, smoothed by 0.1 eV, has a peak of 18 at 2.7 eV.", "With the ions held, the mean permittivity is 29.40 in the static limit, for a long-wave index of 5.42 and a birefringence of 2.812. At 589 nm the mean refractive index is 4.44 (4.21 along a, 4.50 along b and 4.66 along c), with a birefringence of 0.445. That photon's energy lies above the direct gap, so the index there is the real part of a complex one, and can change fast with the wavelength. The mean index doesn't rise from 656 nm to 486, where it is 4.63 and 4.01, so it has no Abbe number.", "Sunlight (AM1.5G) offers 69.0 mA/cm² above the band gap of 0.28 eV, of which a film 500 nm thick on a mirror, with no reflection at its front, absorbs 68.9. With only the radiative loss of a perfect absorber with that gap, the film's efficiency would be 4.3%.", "Without the coupling, by the same functional and shift, absorption would reach 1 per μm at 0.45 eV, which is 0.02 eV above its band gap of 0.43 eV; the spread between polarisations would be 0.16 eV; at 589 nm the absorption would be 38 per μm and the index 4.76; the film's efficiency would be 11.2%.", "The shift exceeds the unshifted direct gap with the coupling, so the strength of the absorption near the edge is uncertain. With the coupling the unshifted direct gap is under 0.15 eV. In this sum one k-point at so narrow a gap stands for its whole cell of the mesh, or is missed, so the absorption near the edge and the permittivity can be out several times over."], "on_the_method": {"known_error": "Our tests don't cover a spectrum that fails its checks."}}, "run_times": {"this_property": ["r²SCAN single point, 2 runs (12 atoms): 14 s (48 k-points) and 23 s (120 k-points) on 4 vCPUs (Intel Xeon).", "r²SCAN single point with band energies (12 atoms, 96 k-points, bands at 99 k-points): 12 s on 16 vCPUs (AMD EPYC).", "r²SCAN single point with band energies (12 atoms, 96 k-points, bands at 18 k-points): 27 s on 4 vCPUs (Intel Xeon).", "HSE06 single point with band energies, 2 runs (12 atoms, 81 k-points): 55 s (bands at 5 k-points) and 64 s (bands at 6 k-points) on 16 vCPUs (AMD EPYC).", "HSE06 single point (12 atoms, 81 k-points): 53 s on 16 vCPUs (Intel Xeon).", "r²SCAN+SOC single point with band energies (12 atoms, 81 k-points, with a search for the band edges over many further k-points): 54 s on 16 vCPUs (Intel Xeon).", "r²SCAN+SOC ground state and band symmetries (12 atoms, 144 k-points): 5.2 min on 16 vCPUs (Intel Xeon).", "r²SCAN+SOC single point with independent-particle optics (12 atoms, 192 k-points, 1,536-point k-mesh for the optics, 350 bands): 10 min on 16 vCPUs (AMD EPYC).", "r²SCAN single point with independent-particle optics (12 atoms, 192 k-points, 1,536-point k-mesh for the optics, 175 bands): 96 s on 16 vCPUs (Intel Xeon).", "r²SCAN single point with independent-particle optics (12 atoms, 120 k-points, 60-point k-mesh for the optics, 175 bands, k·p interpolation between the k-points): 2.5 min on 4 vCPUs (Intel Xeon).", "Together these used 5.9 vCPU-hours."]}}